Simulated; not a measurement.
{"formula": "SrPdAl6", "space_group": "P4/mmm", "property": "electric field gradients and quadrupole couplings", "method": {"name": "r²SCAN", "program": "our DFT code", "known_error": "In our tests on 74 crystals, 83 quadrupole couplings of various elements lay typically 10% from the measured ones, and within 25% four times in five, though small ones can be far off."}, "notes": ["The gradients are for atoms at rest. Vzz is the tensor's principal value of largest size. A coupling is the size of eQVzz/h, for the isotope's tabulated quadrupole moment Q (Stone, IAEA, INDC(NDS)-0833, 2021). A site's number counts its element's sites in the structure's order.", "The gradient at Pd is what is left of large parts that cancel. In our repeats of gradients over 0.3 × 10²¹ V/m² that passed our other checks, our DFT code's and VASP's sizes differed by over a quarter at 3 of 36 sites of Pd and 12 of 55 of Pt."], "caution": "Some of these results are doubtful; see the notes after them.", "structure": {"cell": {"a": 4.343, "c": 8.468}, "sites": [["Sr", "1a", 0, 0, 0], ["Pd", "1b", 0, 0, 0.5], ["Al", "2h", 0.5, 0.5, 0.1527], ["Al", "4i", 0, 0.5, 0.3364]], "relaxed_in": "r²SCAN", "starting_structure": "a calculated one from the Alexandria database"}, "values": {"sites": {"Sr": {"Vzz_1e21_V_per_m2": 3.46, "asymmetry": 0.0, "isotope": "87Sr", "quadrupole_coupling_size_MHz": 25.5, "highest_NQR_line_MHz": 4.25}, "Pd": {"Vzz_1e21_V_per_m2": 2.54, "asymmetry": 0.0, "isotope": "105Pd", "quadrupole_coupling_size_MHz": 40.6, "highest_NQR_line_MHz": 12.2}, "Al1": {"Vzz_1e21_V_per_m2": -0.72, "asymmetry": 0.0, "Vzz_axis": "along c (towards a neighbouring Al)", "isotope": "27Al", "quadrupole_coupling_size_MHz": 2.54, "highest_NQR_line_MHz": 0.761}, "Al2": {"Vzz_1e21_V_per_m2": 1.55, "asymmetry": 0.28, "Vzz_axis": "at right angles to c", "isotope": "27Al", "quadrupole_coupling_size_MHz": 5.49, "highest_NQR_line_MHz": 1.62}}}, "ground_state": {"method": "r²SCAN", "program": "our DFT code", "energy_above_hull_meV_per_atom": 0, "magnetic_order": "none"}, "notes_on_the_results": {"notes": ["By Löwdin's projections, Al1's p orbital along the axis of Vzz holds 0.79 electrons, and the two across it 0.78 each on average; Al2's p orbital along the axis of Vzz holds 0.61 electrons, and the two across it 0.75 each on average. These counts move charge from anions to cations, so they compare only between sites with like neighbours, and to about 0.03 electron. In our tests an imbalance of under 0.2 electron followed the gradient poorly.", "At Sr and Pd, a coarser mesh of k-points may change the gradient by up to a quarter, or by 0.04 × 10²¹ V/m² where it is small."]}, "run_times": {"this_property": ["Our DFT code, r²SCAN single point with electric field gradients (8 atoms, 2,560 k-points): 8 s on 16 vCPUs (AMD EPYC).", "Our DFT code, r²SCAN single point with electric field gradients (8 atoms, 1,152 k-points): 13 s on 4 vCPUs (AMD EPYC).", "Our DFT code, r²SCAN single point (8 atoms, 512 k-points): 10 s on 4 vCPUs (AMD EPYC).", "Together these used 3.7 vCPU-minutes."]}}